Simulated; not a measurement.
{"material": "amorphous Ge₃₅Sb₈Se₅₇", "family": "infrared chalcogenide glasses", "design": {"base": "Se", "second": "Ge", "second_percent": 35, "third": "Sb", "third_percent": 8, "fourth": null, "fourth_percent": 0}, "nominal_atomic_percent": {"Ge": 35.0, "Sb": 8.0, "Se": 57.0}, "method": "One cell of this glass, which learned potentials quenched from the melt and DFT then relaxed. One cell's values scatter about the glass's. The melts were cooled under a load, which was chosen to bring six trial glasses near their measured densities. So fast a quench leaves more disorder than a real glass has, and the composition may really crystallise or unmix. VASP then calculated the cells in r²SCAN+rVV10 at one k-point, without spin. A cell counts as relaxed if no force is over 0.15 eV/Å. A learned potential proposes how the ions follow a strain or a field, and directions in which it slides are pinned. That can leave one cell's modulus a fifth too high. The moduli are Voigt's averages, an upper bound. Neighbours are counted within 0.4 Å of the sum of their covalent radii but not across four-membered rings, and their means are over the atoms. The mean bond length averages each kind of bond's median. The formation energy is from the elements' crystals and molecules, whose runs had their own cutoff and k-meshes, with no correction. The electrons' responses are plain r²SCAN's. The spectrum is of independent electrons on a finer mesh, with the empty bands raised by HSE06's shift. Tauc's line is fitted where α is 100,000 to 400,000 per cm. The index is at 1550 nm, from that spectrum alone. The index leaves out the defects' absorption, below the Tauc gap or under 0.25 eV in r²SCAN. A nearly gapless cell's index can be a fifth from the others'.", "check_against_measurements": {"summary": "Against measurements on chalcogenide films and glasses, this method's mean error, and its root-mean-square error in a change, were: density 3% low and 4% (32 cases, and 1 with no value); Young's modulus 14% low and 20% (32 cases); index 7% high and 11% (18 cases); dielectric constant κ 4% high and 24% (8 cases, and 2 with no value); Tauc gap 22% low and 29% (27 cases). Over amorphous materials of all sorts, they were 1% high and 2% for 50 bond lengths, and 1% high and 13% for 53 coordination numbers. Between like materials the Tauc gap did no better than predicting no change. There were too few cases to judge dielectric constant κ. No formation energy or thermal conductivity was compared.", "properties": {"density": {"bar": "met", "least_change_taken_as_resolved": "10%"}, "Young's modulus": {"bar": "missed, with an error in a change of 20%, against a bar of 13% and 44% for predicting no change", "least_change_taken_as_resolved": "22%"}, "refractive index": {"bar": "missed, with an error in a change of 11%, against a bar of 3.5% and 22% for predicting no change", "least_change_taken_as_resolved": "13%"}, "mean bond length": {"bar": "missed, with an error in a change of 2.7% among films, against a bar of 2% and 22% for predicting no change", "least_change_taken_as_resolved": "4%"}, "mean coordination number": {"bar": "missed, with an error in a change of 13% (15% among films), against a bar of 10% and 69% for predicting no change", "least_change_taken_as_resolved": "17%"}}, "failed": {"Tauc gap, between like materials": "an error in a change of 29%, against a bar of 9% and 24% for predicting no change"}}, "atoms_in_the_cell": {"Ge": 35, "Sb": 8, "Se": 57}, "density_g_per_cm3": 4.601, "youngs_modulus_gpa": 19.768, "mean_coordination": 2.8, "mean_bond_length_angstrom": 2.479, "formation_energy_ev_per_atom": -0.17, "static_dielectric_constant": 15.794, "refractive_index": 2.986, "tauc_gap_ev": 1.392, "bulk_modulus_gpa": 14.685, "shear_modulus_gpa": 7.748, "electronic_dielectric_constant": 8.365, "hse06_gap_between_levels_at_gamma_ev": 1.299, "failures": [], "structure_from_the_learned_potential": {"cubic_cell_side_angstrom": 14.148, "positions_angstrom": {"Ge": [[1.695, 13.757, 0.257], [5.125, 10.902, 9.33], [8.615, 12.629, 12.255], [13.392, 12.202, 7.109], [9.171, 5.819, 3.046], [2.379, 10.468, 6.84], [4.331, 3.849, 11.602], [6.765, 0.044, 4.241], [8.363, 8.955, 4.293], [5.059, 7.331, 10.38], [2.919, 11.431, 2.41], [11.703, 8.116, 9.124], [11.699, 4.471, 8.36], [10.702, 10.116, 4.151], [7.454, 2.945, 1.573], [0.461, 4.775, 10.414], [6.31, 13.241, 9.446], [9.581, 9.43, 11.321], [1.707, 1.413, 12.159], [10.181, 1.101, 13.46], [12.476, 0.581, 0.094], [10.038, 13.257, 6.301], [2.218, 4.304, 4.33], [1.402, 10.033, 13.748], [9.091, 9.197, 0.836], [10.144, 11.228, 7.921], [5.305, 5.56, 3.082], [3.939, 0.49, 6.561], [5.055, 10.787, 4.107], [8.344, 2.833, 11.145], [5.564, 9.21, 7.514], [2.102, 13.247, 9.351], [13.59, 12.1, 2.495], [6.851, 1.366, 12.678], [1.974, 6.919, 12.146]], "Sb": [[13.421, 9.504, 10.712], [11.199, 3.238, 2.183], [12.363, 8.134, 1.296], [2.161, 7.081, 2.174], [8.332, 2.501, 7.246], [5.987, 4.097, 5.227], [13.157, 5.089, 3.819], [13.184, 1.597, 9.224]], "Se": [[3.49, 8.45, 6.53], [1.564, 13.494, 2.798], [7.898, 9.683, 12.979], [6.368, 7.149, 8.381], [1.419, 2.53, 9.702], [6.739, 2.424, 9.292], [9.926, 7.259, 10.49], [9.975, 0.678, 8.076], [10.634, 10.768, 1.706], [8.075, 6.714, 5.083], [3.476, 12.19, 5.648], [3.199, 11.766, 14.077], [12.862, 2.946, 7.0], [5.678, 2.135, 3.449], [5.071, 2.513, 13.74], [4.104, 0.391, 9.158], [12.255, 13.302, 5.374], [0.098, 10.107, 6.344], [5.788, 5.852, 12.041], [12.972, 6.444, 8.001], [3.293, 4.467, 2.146], [7.085, 10.306, 5.963], [12.152, 3.75, 10.611], [13.751, 7.284, 12.168], [5.224, 9.551, 11.272], [12.124, 12.041, 9.1], [6.369, 0.009, 6.536], [13.541, 12.554, 14.095], [13.603, 5.713, 1.321], [7.033, 5.464, 1.462], [10.175, 7.173, 0.236], [0.48, 2.844, 3.802], [0.862, 9.879, 2.124], [13.782, 2.295, 13.319], [4.451, 7.729, 3.339], [9.118, 3.228, 3.714], [11.784, 7.879, 3.802], [3.164, 8.176, 13.8], [2.699, 7.101, 9.88], [3.596, 3.901, 6.214], [1.161, 6.407, 4.805], [10.046, 3.445, 13.958], [0.797, 13.34, 11.275], [12.009, 0.761, 2.418], [8.245, 0.084, 0.306], [2.582, 10.873, 9.236], [9.088, 13.631, 4.131], [0.857, 13.941, 7.413], [11.533, 10.442, 12.22], [10.71, 9.078, 7.132], [9.849, 0.705, 11.146], [5.709, 12.759, 2.728], [8.52, 10.954, 9.698], [2.063, 4.625, 12.729], [9.409, 4.788, 8.073], [6.15, 13.214, 11.96], [7.152, 9.012, 2.18]]}}, "structure_relaxed_by_dft": {"cubic_cell_side_angstrom": 14.25, "positions_angstrom": {"Ge": [[1.658, 13.588, 0.264], [5.241, 10.985, 9.342], [8.779, 12.858, 12.356], [13.482, 12.237, 7.182], [8.839, 6.372, 3.066], [2.449, 10.528, 6.796], [4.392, 3.909, 11.559], [6.883, 0.253, 4.157], [8.423, 9.204, 4.494], [5.115, 7.431, 10.407], [3.06, 11.301, 2.394], [11.719, 8.144, 9.16], [11.848, 4.474, 8.532], [10.835, 10.198, 4.207], [7.517, 3.068, 1.947], [0.639, 4.669, 10.388], [6.435, 13.399, 9.401], [9.676, 9.525, 11.47], [1.827, 1.105, 12.487], [10.356, 1.224, 13.693], [12.609, 0.359, 0.201], [9.773, 13.178, 6.069], [1.982, 4.443, 4.365], [1.432, 9.906, 13.87], [9.17, 9.314, 0.886], [10.303, 11.443, 8.072], [5.082, 5.682, 3.077], [4.059, 0.492, 6.501], [5.159, 10.938, 4.127], [8.53, 2.933, 11.19], [5.659, 9.314, 7.516], [2.162, 13.287, 9.36], [13.615, 12.313, 2.679], [6.977, 1.544, 12.706], [1.988, 6.946, 12.121]], "Sb": [[13.493, 9.508, 10.7], [10.873, 2.809, 2.538], [12.437, 8.075, 1.389], [1.955, 7.08, 2.149], [8.446, 2.446, 7.294], [5.77, 4.265, 5.295], [12.774, 4.778, 3.657], [13.33, 1.559, 9.47]], "Se": [[3.653, 8.565, 6.404], [1.754, 13.406, 2.753], [7.99, 9.834, 13.142], [6.438, 7.253, 8.409], [1.51, 2.373, 9.865], [6.917, 2.284, 9.423], [9.938, 7.35, 10.565], [10.04, 0.569, 7.975], [10.642, 10.91, 1.807], [7.91, 7.022, 5.301], [3.488, 12.284, 5.599], [3.243, 11.716, 14.16], [13.008, 2.902, 7.222], [5.559, 2.248, 3.522], [5.106, 2.63, 13.683], [4.169, 0.338, 9.101], [12.28, 13.287, 5.479], [0.162, 10.162, 6.365], [5.803, 5.928, 12.08], [13.025, 6.472, 8.062], [3.204, 4.386, 2.269], [7.179, 10.603, 6.128], [12.388, 3.779, 10.784], [13.881, 7.274, 12.201], [5.321, 9.651, 11.288], [12.417, 12.014, 9.283], [6.49, 0.022, 6.493], [13.628, 12.43, 14.207], [13.467, 5.619, 1.292], [6.804, 5.471, 1.472], [10.229, 7.277, 0.255], [0.319, 2.861, 3.807], [1.074, 9.716, 2.205], [13.887, 1.998, 13.312], [4.348, 7.898, 2.97], [8.959, 3.96, 3.933], [11.782, 7.897, 3.885], [3.212, 8.155, 13.716], [2.775, 7.142, 9.863], [3.393, 3.957, 6.252], [1.109, 6.618, 4.661], [10.436, 3.56, 0.018], [0.989, 13.219, 11.374], [12.652, 0.359, 2.559], [8.26, 0.276, 0.226], [2.663, 10.921, 9.188], [9.135, 0.358, 3.735], [0.826, 14.008, 7.494], [11.704, 10.403, 12.355], [10.771, 9.21, 7.275], [10.06, 0.826, 11.332], [5.782, 12.94, 2.771], [8.709, 11.109, 9.921], [2.049, 4.637, 12.687], [9.549, 4.719, 8.223], [6.347, 13.47, 11.925], [7.279, 9.094, 2.314]]}}, "run_times": ["melt and quench on a learned NEP in LAMMPS, and an anneal on PET-MAD-S 1.6, 6 runs (100 atoms): 913 to 946 s each on 4 vCPUs (AMD EPYC).", "r²SCAN+rVV10 relaxation in VASP, 6 runs (100 atoms): 830 to 3,851 s each on 16 vCPUs (AMD EPYC, Intel Xeon).", "r²SCAN response to a field in VASP, 4 runs (100 atoms): 1,097 to 2,882 s each on 16 vCPUs (AMD EPYC, Intel Xeon).", "r²SCAN+rVV10 force constants in VASP, 4 runs (100 atoms): 608 to 805 s each on 16 vCPUs (AMD EPYC).", "r²SCAN+rVV10 elastic constants in VASP, 6 runs (100 atoms): 646 to 1,319 s each on 16 vCPUs (AMD EPYC, Intel Xeon).", "HSE06 levels in VASP, 4 runs (100 atoms): 105 to 230 s each on 16 vCPUs (AMD EPYC).", "r²SCAN optical spectrum in VASP, 4 runs (100 atoms): 320 to 578 s each on 16 vCPUs (AMD EPYC, Intel Xeon)."]}